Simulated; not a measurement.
{"formula": "LaFeO3", "space_group": "Imma", "property": "band gap and magnetic moments under pressure", "method": {"name": "r²SCAN+U (U = 2.5 eV on Fe), from cells of slightly less and more volume with the shape and atoms relaxed, at 0 K", "program": "dft", "known_error": "In our tests of r²SCAN on nine mostly stiff crystals without moments, the gap's dE/d ln V was on average 1.0 eV from the measured one and its dE/dP 7 meV per GPa, though a soft crystal's error per GPa can be many times that, and those tests say nothing of a magnet's slopes."}, "notes": ["The remaining notes are on the crystal's structure and ground state.", "In our tests on oxides, the gap in r²SCAN with a U missed measured ones by 0.5 eV on average, and was about as often too wide as too narrow.", "r²SCAN+U can choose the wrong magnetic order, or give one to a crystal that really has none."], "caution": "Some of these results are doubtful; see the notes after them.", "values": {"gap_slope_with_pressure_meV_per_GPa": -4.0, "gap_slope_with_log_volume_eV": 0.71, "least_direct_gap_slope_with_log_volume_eV": 0.71, "log_moment_slope_with_log_volume": 0.12, "hydrostatic_bulk_modulus_GPa": 178}, "measured": ["Measured on LaFeO3 (Pnma): bulk modulus 172 GPa (high-pressure diffraction).", "Measured on LaFeO3 (Pnma): bulk modulus 170 GPa (powder, 290 K, high-pressure neutron diffraction to 5.5 GPa)."], "structure": {"cell": {"a": 5.538, "b": 7.853, "c": 5.597}, "sites": [["La", "4e", 0, 0.25, 0.4915], ["Fe", "4a", 0, 0, 0], ["O", "4e", 0, 0.25, 0.9167], ["O", "8g", 0.25, 0.0458, 0.25]], "relaxed_in": "r²SCAN+U (U = 2.5 eV on Fe)", "starting_structure": "a calculated one from the Open Quantum Materials Database"}, "ground_state": {"method": "r²SCAN+U", "program": "dft", "energy_above_hull_meV_per_atom": 0, "band_gap_eV": 2.7, "magnetic_order": "antiferromagnetic"}, "notes_on_the_results": {"notes": ["With 2% less and more volume (steps of 0.02 in ln V), and the shape and atoms relaxed, in the same magnetic order, the pressure changes by +3.71 and −3.39 GPa, which is a bulk modulus of 178 GPa. Each 1% of volume changes a by 0.34%, b by 0.42% and c by 0.24%.", "The r²SCAN+U gap changes by −17 meV when squeezed and by +11 meV when stretched, so dE/d ln V is 0.71 eV and dE/dP is −4.0 meV per GPa.", "The gap stays direct, so the least direct gap has nearly the same slope.", "The integral of the spin density's size, which is 0.88 μB per atom, changes by −0.24% when squeezed and by +0.23% when stretched, so d ln m/d ln V is 0.12.", "A slope of under 1 eV in the volume is within the method's error, so even its sign is unsure."]}, "run_times": {"this_property": ["r²SCAN+U relaxation in a fixed cell, 6 runs (10 atoms, 300 k-points, spin-polarised): from 9 s (2 steps) to 37 s (4 steps) on 16 vCPUs, summing to 2.4 min.", "r²SCAN+U single point with band energies, 3 runs (10 atoms, 300 k-points, spin-polarised): from 10 s (bands at 70 k-points) to 22 s (bands at 76 k-points) on 16 vCPUs, summing to 49 s.", "Together these used 52 vCPU-minutes."]}}